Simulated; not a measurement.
{"material": "amorphous SiO₂/largely crystalline HfO₂ with an oxide layer of 75% Sn and 25% Ce", "family": "dipole layers between amorphous silica and largely crystalline hafnia", "design": {"dopant": "Sn", "codopant": "Ce", "share": 25}, "added_cations_1e14_per_cm2": {"Ce": 1.81, "Sn": 5.44}, "method": "Learned potentials made this structure. NEP89 quenched the two films, and PET-MAD relaxed them, and then, with every mass set to 25 u, melted the middle of the stack at 5000 K, held it at 3200 K for 4.5 ps, cooled it to 1400 K in 9 ps and then to 100 K, and relaxed it. r²SCAN at 500 eV (PAW, Γ point, dipole correction) then relaxed it for up to 12 steps, towards 0.12 eV/Å. Atoms tagged 0 stayed where the potentials put them, and those tagged 2 moved as one body. The undoped stacks' and crystalline oxides' values were calculated beforehand in the DFT code, with the same PAW files. A threshold shift is the vacuum step of a blank, which is the same stack with a layer of HfO₂, less this stack's.", "check_against_measurements": "This method missed its check: for six elements, differences between mean shifts were 0.32 V off, where 0.25 was allowed and predicting no change gives 0.44. That supports a large change's direction, and not its size. The other quantities are unchecked. No measured shift was compared for Ce. No measured shift was compared for Sn.", "limits": "There is no silicon channel, gate metal or fixed charge, and the layer was put at the interface by hand. The potentials have no explicit long-range electrostatics. PET-MAD's energies favour large dipoles more than r²SCAN's do, so it probably exaggerates differences between layers. The slab's free faces can set its gap. The melt's height is fixed by an assumed volume for each oxide, which the added thickness mostly repeats.", "note": "This is one small glass. Its step scatters from glass to glass by 0.6 to 1.2 V, depending on the layer, so only the mean of many is a prediction. A state's shares are as the DFT code divides it among the atoms, and another division would give other shares.", "zero_of_the_shifts": "The blank only adds HfO₂ to HfO₂, which should shift nothing, yet its vacuum step lies 0.26 ± 0.05 V from that of the stack with no layer, for an unknown cause. So the zero of these shifts is unsure by about that much, and those from the blank were mostly more negative than the measured ones. This layer's mean shift is negative from the blank and positive from the stack with no layer, so the calculation doesn't show which way it moves a threshold.", "threshold_shift_of_all_cells_V": {"mean": -0.17, "standard_error": 0.061, "cells": 120, "mean_from_the_stack_with_no_layer": 0.108}, "r2SCAN": {"vacuum_step_hafnia_less_silica_eV": -0.908, "slab_gap_eV": 1.432, "highest_filled_state_shares": {"O": 0.96, "Si": 0.0, "Hf": 0.04, "Ce": 0.0, "Sn": 0.0}, "lowest_empty_state_shares": {"O": 0.04, "Si": 0.0, "Hf": 0.0, "Ce": 0.96, "Sn": 0.0}, "threshold_shift_V": -0.488, "largest_force_left_eV_per_angstrom": 0.099, "dopants": {"Ce": {"effective_coordination_number": 5.4, "oxygen_bond_angstrom": 2.291, "share_of_its_oxygens_on_Si": 0.17, "share_of_its_oxygens_on_Hf": 0.58}, "Sn": {"effective_coordination_number": 5.12, "oxygen_bond_angstrom": 2.022, "share_of_its_oxygens_on_Si": 0.31, "share_of_its_oxygens_on_Hf": 0.46}}, "Si_O_Si_bridges": 43, "oxygens_on_one_Si": 10, "O_O_bonds": 0}, "structure_from_the_learned_potentials": {"cell_angstrom": [10.5, 10.5, 29.0], "elements": "O O Si O Si O O O O O Si Si O O O O O O O Si O O Si O O O O O Si O O O O Si O Si O Si O O Si O O O Si O O O Si O Si Si Si Si Si O O O O O O O O O Si Si Si Si O Si O Si O O O Hf O O O O O O O Hf Hf O O O O O Hf Hf O O O O O O Hf Hf O O Hf O Hf O O Hf Hf O Hf Hf O O Hf O Hf O O Hf O O O O O O Hf O Hf O O Hf O O O Hf O Hf Hf O O Hf Hf O Ce O Sn Sn O Sn Sn O Sn O O O O O Sn O O O O O O Ce O O", "tags": "111011001000011111000100110010101011101010011011010000000011000001111111212212121112222111212211112111111221122112221222212122221122111211222112111111111111111111111111", "positions_angstrom": [[4.227, 2.308, 12.001], [10.217, 4.658, 9.422], [1.413, 0.67, 9.237], [2.556, 7.418, 8.59], [1.443, 9.958, 13.432], [9.73, 3.141, 12.698], [2.048, 0.667, 7.763], [3.734, 3.728, 5.829], [1.326, 9.608, 9.72], [0.396, 8.59, 7.545], [4.088, 7.032, 8.24], [5.14, 9.681, 6.711], [4.251, 5.845, 7.152], [2.599, 0.073, 12.48], [4.805, 10.499, 11.158], [7.335, 3.798, 12.296], [0.115, 7.292, 9.712], [1.824, 3.358, 11.858], [7.866, 5.01, 7.44], [4.957, 4.532, 6.514], [5.914, 10.472, 7.912], [8.301, 10.463, 9.038], [1.022, 4.642, 8.403], [4.654, 8.32, 7.45], [7.797, 1.342, 13.219], [6.51, 8.926, 10.171], [7.579, 8.41, 7.741], [7.849, 2.363, 8.18], [8.354, 2.502, 12.256], [9.134, 9.117, 5.669], [2.021, 9.643, 14.933], [1.551, 3.405, 7.491], [7.066, 4.366, 9.774], [1.189, 8.236, 8.894], [6.318, 8.982, 12.99], [10.11, 5.95, 10.43], [4.431, 7.971, 11.608], [7.139, 3.821, 8.26], [3.468, 5.51, 11.688], [9.204, 5.132, 5.297], [2.133, 4.737, 11.18], [6.347, 9.361, 5.635], [3.873, 10.435, 6.038], [2.188, 4.832, 9.542], [5.593, 9.14, 11.537], [7.524, 7.031, 5.554], [6.091, 5.939, 11.708], [10.444, 1.423, 9.175], [2.306, 0.413, 6.179], [2.561, 1.303, 10.189], [7.704, 5.474, 5.892], [7.001, 9.549, 8.735], [0.225, 5.644, 5.685], [2.143, 3.384, 5.949], [7.676, 8.526, 6.116], [5.615, 3.677, 7.731], [6.231, 4.824, 5.485], [2.024, 1.841, 5.446], [4.824, 6.477, 9.538], [8.399, 1.956, 10.738], [0.423, 7.21, 5.229], [0.58, 5.734, 7.279], [1.295, 9.807, 5.514], [1.266, 4.502, 5.12], [0.193, 8.676, 5.954], [4.678, 6.458, 11.146], [7.305, 5.003, 11.221], [8.788, 1.472, 9.261], [8.684, 5.919, 11.166], [7.109, 1.401, 14.696], [7.589, 2.81, 15.381], [3.52, 0.939, 11.463], [9.188, 7.044, 22.045], [8.832, 9.759, 19.192], [7.438, 9.796, 23.818], [5.691, 8.508, 23.439], [9.294, 1.268, 17.609], [2.193, 4.524, 21.855], [5.526, 1.779, 17.422], [3.942, 2.114, 23.877], [8.071, 3.35, 19.162], [5.186, 4.002, 15.164], [4.797, 8.522, 16.029], [9.195, 3.265, 23.443], [0.44, 0.68, 22.344], [5.696, 4.516, 21.858], [0.444, 2.114, 23.872], [2.37, 6.813, 14.806], [3.504, 7.012, 17.67], [7.391, 1.112, 20.27], [9.189, 8.508, 23.437], [9.644, 8.29, 20.147], [3.936, 9.798, 23.813], [7.44, 7.356, 23.865], [5.516, 1.244, 14.496], [7.54, 5.66, 20.311], [2.835, 3.851, 16.477], [3.922, 0.746, 20.193], [7.44, 5.925, 22.339], [7.283, 4.72, 15.917], [6.196, 10.066, 18.368], [3.543, 8.627, 19.611], [5.635, 1.337, 19.342], [0.45, 0.659, 20.283], [2.202, 10.278, 19.511], [3.937, 7.358, 23.865], [3.94, 4.553, 23.81], [2.093, 3.287, 19.716], [9.226, 1.7, 19.556], [0.436, 9.799, 23.809], [3.939, 5.927, 22.339], [6.454, 8.324, 14.924], [1.003, 8.556, 19.657], [7.444, 2.112, 23.88], [3.941, 0.68, 22.351], [0.442, 4.555, 23.806], [2.237, 6.864, 19.299], [5.694, 9.766, 21.86], [2.191, 7.046, 22.041], [5.695, 3.262, 23.445], [2.193, 1.794, 22.056], [4.459, 3.385, 19.25], [5.69, 7.04, 22.048], [0.329, 6.149, 20.267], [2.188, 9.77, 21.855], [9.193, 4.519, 21.855], [2.193, 3.266, 23.441], [5.693, 1.791, 22.063], [5.685, 5.204, 19.622], [2.6, 2.12, 14.465], [9.191, 1.794, 22.059], [7.442, 0.677, 22.352], [0.065, 3.336, 19.749], [6.082, 4.755, 17.55], [1.925, 4.867, 18.637], [2.189, 8.51, 23.434], [9.031, 5.189, 17.048], [4.989, 8.409, 18.253], [0.439, 5.929, 22.333], [7.445, 4.552, 23.813], [9.184, 9.769, 21.858], [9.193, 4.963, 19.379], [2.67, 8.148, 16.196], [0.441, 7.359, 23.861], [1.076, 4.8, 16.306], [7.648, 8.211, 16.61], [4.603, 3.445, 17.102], [0.899, 2.726, 13.587], [7.438, 10.475, 15.462], [0.829, 6.718, 13.58], [9.552, 7.395, 16.764], [9.053, 7.083, 18.711], [4.366, 2.684, 13.912], [0.815, 5.784, 11.617], [1.042, 4.736, 14.119], [6.016, 7.019, 18.933], [0.332, 2.697, 15.678], [0.395, 0.675, 13.777], [8.115, 10.092, 17.351], [9.858, 6.71, 14.906], [9.988, 9.41, 16.594], [6.843, 6.382, 14.907], [0.837, 8.565, 12.818], [3.87, 5.899, 20.241], [2.017, 1.735, 18.494], [0.843, 0.748, 16.367], [1.045, 7.048, 17.24], [2.294, 9.789, 17.517]]}, "structure_after_r2SCAN": {"cell_angstrom": [10.5, 10.5, 29.0], "elements": "O O Si O Si O O O O O Si Si O O O O O O O Si O O Si O O O O O Si O O O O Si O Si O Si O O Si O O O Si O O O Si O Si Si Si Si Si O O O O O O O O O Si Si Si Si O Si O Si O O O Hf O O O O O O O Hf Hf O O O O O Hf Hf O O O O O O Hf Hf O O Hf O Hf O O Hf Hf O Hf Hf O O Hf O Hf O O Hf O O O O O O Hf O Hf O O Hf O O O Hf O Hf Hf O O Hf Hf O Ce O Sn Sn O Sn Sn O Sn O O O O O Sn O O O O O O Ce O O", "tags": "111011001000011111000100110010101011101010011011010000000011000001111111212212121112222111212211112111111221122112221222212122221122111211222112111111111111111111111111", "positions_angstrom": [[4.337, 2.443, 11.859], [10.235, 4.654, 9.436], [1.423, 0.675, 9.232], [2.556, 7.418, 8.59], [1.54, 10.15, 13.336], [9.8, 3.353, 12.614], [2.048, 0.667, 7.763], [3.734, 3.728, 5.829], [1.356, 9.613, 9.717], [0.396, 8.59, 7.545], [4.088, 7.032, 8.24], [5.14, 9.681, 6.711], [4.251, 5.845, 7.152], [2.746, 0.212, 12.427], [4.868, 10.599, 11.024], [7.356, 3.851, 12.27], [0.084, 7.315, 9.681], [1.897, 3.446, 11.787], [7.866, 5.01, 7.44], [4.957, 4.532, 6.514], [5.914, 10.472, 7.912], [8.285, 10.478, 9.068], [1.022, 4.642, 8.403], [4.654, 8.32, 7.45], [7.97, 1.458, 13.203], [6.517, 8.906, 10.148], [7.579, 8.41, 7.741], [7.849, 2.363, 8.18], [8.451, 2.619, 12.214], [9.134, 9.117, 5.669], [2.115, 9.846, 14.834], [1.551, 3.405, 7.491], [7.055, 4.394, 9.763], [1.189, 8.236, 8.894], [6.381, 9.169, 12.916], [10.111, 5.971, 10.408], [4.467, 8.068, 11.616], [7.139, 3.821, 8.26], [3.469, 5.636, 11.675], [9.204, 5.132, 5.297], [2.166, 4.842, 11.131], [6.347, 9.361, 5.635], [3.873, 10.435, 6.038], [2.213, 4.89, 9.498], [5.617, 9.244, 11.488], [7.524, 7.031, 5.554], [6.102, 5.991, 11.707], [10.452, 1.41, 9.15], [2.306, 0.413, 6.179], [2.572, 1.371, 10.137], [7.704, 5.474, 5.892], [7.001, 9.549, 8.735], [0.225, 5.644, 5.685], [2.143, 3.384, 5.949], [7.676, 8.526, 6.116], [5.615, 3.677, 7.731], [6.231, 4.824, 5.485], [2.024, 1.841, 5.446], [4.843, 6.53, 9.544], [8.474, 2.033, 10.716], [0.423, 7.21, 5.229], [0.58, 5.734, 7.279], [1.295, 9.807, 5.514], [1.266, 4.502, 5.12], [0.193, 8.676, 5.954], [4.706, 6.555, 11.15], [7.306, 5.054, 11.196], [8.8, 1.482, 9.252], [8.681, 5.963, 11.128], [7.2, 1.617, 14.628], [7.703, 3.028, 15.284], [3.609, 1.069, 11.362], [9.38, 7.352, 21.891], [9.003, 10.032, 19.065], [7.631, 10.105, 23.664], [5.884, 8.816, 23.285], [9.466, 1.522, 17.474], [2.385, 4.832, 21.701], [5.699, 2.028, 17.28], [4.135, 2.422, 23.723], [8.26, 3.645, 18.982], [5.285, 4.237, 15.0], [4.934, 8.754, 15.912], [9.387, 3.574, 23.289], [0.632, 0.988, 22.19], [5.889, 4.824, 21.704], [0.636, 2.422, 23.718], [2.532, 7.024, 14.67], [3.65, 7.265, 17.555], [7.579, 1.419, 20.116], [9.382, 8.817, 23.283], [9.824, 8.568, 20.004], [4.128, 10.106, 23.659], [7.632, 7.665, 23.711], [5.617, 1.48, 14.362], [7.721, 5.952, 20.158], [2.969, 3.993, 16.374], [4.089, 1.05, 20.043], [7.632, 6.233, 22.184], [7.477, 4.954, 15.807], [6.359, 10.326, 18.254], [3.724, 8.903, 19.476], [5.814, 1.599, 19.201], [0.643, 0.962, 20.126], [2.382, 10.545, 19.382], [4.13, 7.667, 23.71], [4.133, 4.862, 23.656], [2.28, 3.54, 19.589], [9.408, 1.995, 19.406], [0.628, 10.108, 23.655], [4.131, 6.235, 22.184], [6.597, 8.544, 14.837], [1.178, 8.838, 19.517], [7.637, 2.42, 23.726], [4.133, 0.988, 22.197], [0.634, 4.863, 23.652], [2.42, 7.129, 19.201], [5.886, 10.075, 21.706], [2.383, 7.355, 21.887], [5.887, 3.57, 23.291], [2.386, 2.102, 21.902], [4.64, 3.653, 19.104], [5.882, 7.349, 21.894], [0.525, 6.439, 20.121], [2.38, 10.078, 21.701], [9.385, 4.827, 21.701], [2.386, 3.574, 23.287], [5.886, 2.099, 21.909], [5.87, 5.473, 19.473], [2.708, 2.323, 14.341], [9.383, 2.103, 21.905], [7.634, 0.986, 22.198], [0.252, 3.626, 19.604], [6.248, 5.004, 17.398], [2.111, 5.127, 18.502], [2.382, 8.819, 23.28], [9.212, 5.441, 16.901], [5.15, 8.669, 18.105], [0.632, 6.237, 22.179], [7.637, 4.861, 23.659], [9.377, 10.078, 21.704], [9.374, 5.246, 19.257], [2.819, 8.373, 16.061], [0.633, 7.667, 23.706], [1.26, 5.043, 16.223], [7.805, 8.453, 16.509], [4.778, 3.688, 16.946], [0.969, 2.927, 13.519], [7.497, 10.701, 15.412], [0.96, 6.916, 13.48], [9.708, 7.647, 16.615], [9.255, 7.352, 18.568], [4.462, 2.906, 13.759], [0.847, 5.873, 11.56], [1.154, 4.949, 14.027], [6.176, 7.27, 18.752], [0.449, 2.943, 15.58], [0.507, 0.878, 13.651], [8.283, 10.341, 17.236], [9.956, 6.991, 14.745], [10.137, 9.664, 16.464], [6.98, 6.603, 14.817], [0.943, 8.753, 12.722], [4.062, 6.18, 20.094], [2.177, 2.003, 18.337], [1.033, 0.997, 16.271], [1.197, 7.287, 17.077], [2.444, 10.036, 17.381]]}, "run_times": ["melt and quench of 2 cells with the learned potential PET-MAD, 64 runs (168 atoms): 2,030 to 7,468 s each on 4 vCPUs (AMD EPYC, Intel Xeon).", "r²SCAN relaxation, 128 runs (168 atoms): 374 to 7,427 s each on 16 vCPUs (AMD EPYC, Intel Xeon).", "HSE06 single point, 3 runs (168 atoms): 549 to 1,929 s each on 16 vCPUs (AMD EPYC, Intel Xeon)."]}